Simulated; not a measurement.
{"formula": "Sc5NiAl4", "space_group": "P4/mmm", "property": "relaxed structure and formation energy", "method": {"name": "r²SCAN", "program": "dft", "known_error": "On alloys and other crystals with few anions or none in our tests, it missed measured formation enthalpies by 0.05 eV per atom and volumes by 1.5% on average. Its competing phases and elements may have used any of our builds. Put on one zero, their energies agreed within 0.13 meV per atom in nine of ten, but about one magnetic run in fifty ended in another state."}, "notes": ["A learned potential took the relaxation's first steps, and DFT finished it. No distortion of lower symmetry was looked for, except any that an order of spins or orbitals brings, so the crystal may be unstable against one.", "The hull is built from a list of measured and predicted phases of these elements, in the same method. Most of those were relaxed by a learned potential and then loosely by DFT, which in a few left the potential's cell as it was.", "In our tests the cohesive energies of 22 transition metals missed by 0.4 eV per atom on average, and a compound carries its elements' errors in proportion.", "The states at the Fermi level are averaged over about 0.1 eV.", "A label such as Sc1 counts that element's sites, in the structure's order.", "The formation energy is relative to hcp Sc (ferromagnetic in r²SCAN, unlike the real metal; the moments lower that metal by about 40 meV per Sc atom), ferromagnetic fcc Ni and fcc Al.", "Our list of phases has no other structure of this formula, so none was compared."], "structure": {"cell": {"a": 3.301, "c": 16.945}, "sites": [["Sc", "1a", 0, 0, 0], ["Sc", "2g", 0, 0, 0.2063], ["Sc", "2g", 0, 0, 0.4128], ["Ni", "1d", 0.5, 0.5, 0.5], ["Al", "2h", 0.5, 0.5, 0.1031], ["Al", "2h", 0.5, 0.5, 0.3093]], "relaxed_in": "r²SCAN", "before_relaxation": {"source": "a calculated one from the Alexandria database", "space_group": "P4/mmm", "cell": {"a": 3.282, "c": 17.367}, "sites": [["Sc", "1a", 0, 0, 0], ["Sc", "2g", 0, 0, 0.2071], ["Sc", "2g", 0, 0, 0.4136], ["Ni", "1d", 0.5, 0.5, 0.5], ["Al", "2h", 0.5, 0.5, 0.1035], ["Al", "2h", 0.5, 0.5, 0.3098]]}}, "values": {"formation_energy_eV_per_atom": -0.472, "energy_above_hull_meV_per_atom": 46, "cohesive_energy_eV_per_atom": 4.39, "band_gap_eV": 0.0, "states_at_fermi_level_per_eV_per_atom": 0.41, "unenhanced_sommerfeld_coefficient_mJ_per_K2_per_mol_of_atoms": 0.97, "density_g_per_cm3": 3.52, "volume_Å3_per_atom": 18.46, "magnetic_order": "none", "dimensions_of_bonding": 3, "is_polar": false, "nearest_neighbours_Å": {"Sc–Ni": 2.76, "Sc–Al": 2.91}, "neighbours": {"Sc1": "8 Al at 2.91 Å and 6 Sc (4 at 3.30 and 2 at 3.50 Å)", "Sc2": "8 Al (4 at 2.91 and 4 at 2.92 Å) and 6 Sc (4 at 3.30 and 2 at 3.50 Å)", "Sc3": "4 Ni at 2.76 Å, 4 Al at 2.92 Å and 6 Sc (1 at 2.96, 4 at 3.30 and 1 at 3.50 Å)", "Ni": "8 Sc at 2.76 Å and 2 Al at 3.23 Å", "Al1": "8 Sc (4 at 2.91 and 4 at 2.92 Å) and 4 Al at 3.30 Å", "Al2": "8 Sc (4 at 2.91 and 4 at 2.92 Å), 1 Ni at 3.23 Å and 4 Al at 3.30 Å"}, "shortest_distances_of_other_pairs_Å": {"Ni–Ni": 3.3}, "lowest_mixture_of_other_formulas": [{"formula": "Sc11Ni4Al9", "space_group": "Cmmm", "share_of_atoms": 0.6, "formation_energy_eV_per_atom": -0.569, "structure_is_from": "Alexandria"}, {"formula": "ScAl", "space_group": "Pbam", "share_of_atoms": 0.25, "formation_energy_eV_per_atom": -0.479, "structure_is_from": "OQMD"}, {"formula": "Sc2Al", "space_group": "P6_3/mmc", "share_of_atoms": 0.15, "formation_energy_eV_per_atom": -0.376, "structure_is_from": "the Materials Project"}], "energy_above_that_mixture_meV_per_atom": 46}, "notes_on_the_results": {"notes": ["The relaxed crystal is itself among the listed phases, one from Alexandria.", "No lower state came from starting with parallel or opposed spins. The first, coarse run had moments, which died in the relaxation."]}, "run_times": {"relaxation_and_ground_state": ["The learned potential PET-OMat, first guess at the structure, which DFT may not use (10 atoms): 13 s on 4 vCPUs (Intel Xeon).", "r²SCAN single point, 9 runs: from 9 s (10 atoms, 162 k-points, light settings) to 35 s (20 atoms, 81 k-points, spin-polarised, light settings) on 4 vCPUs (AMD EPYC), summing to 2.9 min.", "r²SCAN single point, 3 runs (20 atoms, spin-polarised, light settings): from 15 s (128 k-points) to 17 s (98 k-points) on 16 vCPUs (AMD EPYC), summing to 48 s.", "r²SCAN relaxation, 3 runs (10 atoms): from 13 s (484 k-points, 5 steps) to 32 s (196 k-points, spin-polarised, 9 steps) on 16 vCPUs (AMD EPYC), summing to 67 s.", "r²SCAN single point with band energies (10 atoms, 288 k-points, bands at 141 k-points): 12 s on 16 vCPUs (AMD EPYC).", "Together these used 46 vCPU-minutes."]}}